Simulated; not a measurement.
{"formula": "Rb2PuCl6", "space_group": "P6_3mc", "property": "a calculation that gave no result", "of": {"calculation": "the phonons' Boltzmann equation", "settings": {"functional": "r2SCAN", "temperature": 300, "grain": 100}}, "method": {"name": "the phonons' Boltzmann equation, for the crystal as relaxed in r²SCAN+rVV10", "program": "dft"}, "notes": ["The remaining notes are on the crystal's structure and ground state.", "A partly filled 5f shell has several states in r²SCAN, and a calculation can end in one that is up to 0.1 eV per atom above the lowest, with another gap and another ranking of the magnetic orders.", "r²SCAN puts the filled 5f levels of plutonium too high and the empty ones too low, so the real gap may be much wider than r²SCAN's, as it was by 1.5 to 2 eV in our tests of three dioxides.", "r²SCAN+rVV10 can choose the wrong magnetic order, or give one to a crystal that really has none."], "caution": "The crystal's structure or ground state is in some doubt; see the notes after the results.", "structure": {"cell": {"a": 7.292, "c": 11.59}, "sites": [["Rb", "2a", 0, 0, 0], ["Rb", "2b", "1/3", "2/3", 0.2487], ["Pu", "2b", "1/3", "2/3", 0.8659], ["Cl", "6c", 0.1592, 0.8408, 0.748], ["Cl", "6c", 0.5001, 0.4999, 0.9958]], "relaxed_in": "r²SCAN+rVV10", "starting_structure": "a calculated one from the Materials Project"}, "ground_state": {"method": "r²SCAN+rVV10", "program": "dft", "energy_above_hull_meV_per_atom": 0, "magnetic_order": "ferromagnetic", "kind_of_order_is_decided_in_this_method": false}, "notes_on_the_results": {"notes": ["The conductivity isn't settled, since in 2 of the first 2 pairs of displaced supercells the electrons settled with other magnetic moments than the crystal's at rest.", "The remaining notes are on the crystal's structure and ground state.", "The ground state's moments on plutonium are the spins alone, without the orbital moments that spin–orbit coupling brings. The real moments on plutonium, and their order, may be quite different, or they may vanish.", "The magnetic order is undecided, since the lowest states are too close to rank with confidence.", "A distortion to a lower symmetry strains the crystal by up to 0.7% and shifts atoms by up to 0.02 Å, which is averaged out in the structure that is given."]}, "run_times": {"this_calculation": ["Drawing of randomly displaced supercells: 2 s on 4 vCPUs (AMD EPYC).", "r²SCAN+rVV10 single point, with its SCF unconverged, 5 runs (spin-polarised): from 41 min to 91 min (both of those: 108 atoms, 4 k-points) on 16 vCPUs (AMD EPYC), summing to 4.9 h.", "r²SCAN+rVV10 single point, 3 runs (spin-polarised): from 79 min (108 atoms, 4 k-points) to 3.4 h (180 atoms, 1 k-point) on 32 vCPUs, summing to 6.4 h.", "r²SCAN+rVV10 single point, out of memory (108 atoms, 4 k-points, spin-polarised): 2 s on 32 vCPUs (AMD EPYC).", "Together these used 282 vCPU-hours."]}}